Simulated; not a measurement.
{"title": "Selective deposition: Hf(NEtMe)₄ [tetrakis(ethylmethylamido)hafnium] on a layer of the inhibitor hexyne [3-hexyne] on bare Cu(111)", "layer": {"each_molecule_binds_by": "hexyne → C₆H₉* + ½ H₂", "molecules_in_the_full_cell": 4, "molecules_per_nm2": 2.7, "note": "The layer is taken as given here, whether or not it would form and last at a process's temperature."}, "notation": "A star marks what is bound to the surface, and an inhibitor's group is written as its formula in square brackets.", "series": [{"series": "Selective deposition: Hf(NEtMe)₄ [tetrakis(ethylmethylamido)hafnium] on a layer of hexyne [3-hexyne] on each surface", "what_changes": "the surface"}, {"series": "Selective deposition: each precursor on a layer of hexyne [3-hexyne] on bare Cu(111)", "what_changes": "the precursor"}, {"series": "Selective deposition: Hf(NEtMe)₄ [tetrakis(ethylmethylamido)hafnium] on a layer of each inhibitor on bare Cu(111)", "what_changes": "the inhibitor"}], "method": {"slab": "The slab was cut from the bulk crystal, with 4 atomic layers. The lowest 2 are held at the bulk's places. Its pattern was then repeated in a wider cell. Learned potentials proposed the layer's packing. For this record DFT relaxed all but the 54 held atoms of the slab's 168 (Cu₁₀₈C₂₄H₃₆), in a periodic cell of 13.08 by 13.08 Å at 120° (1.48 nm²) that is 30 Å high. Those atoms and that height are the full layer's.", "dft": "Plane-wave PAW DFT, with a cutoff of 510 eV (around which the plane waves fade out), a 2×2 mesh of k-points shifted from Γ by 0.5 and 0.5 of a step, Gaussian smearing of 0.2 eV and a dipole correction. Each gas is one molecule in a box, at the same cutoff. Structures were converged on r²SCAN+rVV10's own forces, to 0.05 eV/Å, or at worst 0.1, unless a doubt says otherwise, by our optimiser, in which a learned potential only chooses the next point. Each energy is then a single point with a search for lower electronic states, magnetic ones included. The values in optB88-vdW and rev-vdW-DF2 are such single points on r²SCAN+rVV10's structures, and not those methods' own minima or saddles.", "search": "The structures were proposed by the potential PET-MAD (PET-MAD-S 1.6, learned from r²SCAN without spin), with D3(BJ) added. For binding, the whole precursor was dropped on the layer from up to 26 starts, and the lowest were briefly annealed with the layer. A reaction's own start counts as bound too, unless the potential's way in to it has a hump that would hinder it. A lower start behind such a hump is noted, or listed as a reaction if it binds by over 1.8 eV. Each search's energies count from the lowest, in DFT, of a few forms of the layer alone, among them any lower one that it had itself made. These reactions were searched, unless a note says otherwise: the sort that is fastest on the clean face and up to two others, at the roomiest places that the layer leaves, and the likeliest of a few sorts of attack on the inhibitor. For each, the precursor was lowered into the layer from up to 26 starts, held with its bonds half made, and annealed. The lowest structures were climbed to saddles, or scanned along those bonds. Where the top was low, the precursor was also drawn back out by stages, to look for a higher point on its way in. DFT then converged the best path's top and its products, but didn't follow the path between them. A saddle has a negative curvature in DFT along the reacting bonds, and may have soft unstable motions besides. Where none was reached, the top is a structure that springs held, without the springs' energy, which can lie above or below the true saddle. Where the way in has a top too, the values are for the one whose free energy at 500 K is estimated to be higher, and each rate takes whichever is higher by its own method and temperature. A second learned potential also annealed some of the best structures, and its structure is used where DFT found that clearly lower. A lower pose or path, or another reaction altogether, may exist.", "states": "All of these are r²SCAN+rVV10's, unless a key names another method. An atom's number is its place in the cell, and a bonded neighbour is any atom within about 1.3 times the sum of the covalent radii, which at a saddle can be a mere contact. Energies count from the surface before the step, with any arriving gas far away. Atoms' moments are Hirshfeld's. The dipole is the whole cell's, and is positive where its positive end is on top. The room above a site is the mean distance to the inhibitors' nearest heavy atom from points 1.5, 3 and 4.5 Å above it, each counted up to 6 Å. Positions are those of the precursor and the atoms that hold it, with the vacuum along +z.", "rates": "Rates are by transition-state theory, from each named method's energies on r²SCAN+rVV10's structures, with a value for each temperature. The spread is the range of the methods' logarithms. rev-vdW-DF2 and optB88-vdW are close kin, so their agreement shows little. Gases are ideal, with their translation, rigid rotation, symmetry number and spin. Estimated vibrations come from a rule of ours, which turns a gas's rigid motions into soft vibrations and is fitted to calculated ones, so their prefactors are only typical ones. On 919 calculated states, most of them outside that fit, it misses the free energy's thermal part by 12% on average (about 13-fold in a rate at 280 °C), and by far more with bulky ligands, so it's shifted to match a like calculated state where there is one. For a bulky precursor that is bonded or reacting on an insulator's layer, that shift instead comes from fits of ours to how tightly its structure is held, made on about 4,000 calculated states. With each face left out in turn, they miss those states' thermal part by 5% on average (about threefold in a rate at 250 °C). They're less sure in the most crowded states, and at a top that is no saddle. On a conductor's layer the same fits are used, and are less sure, since they were made on insulators. They're corrected there by half of their mean miss on the clean face, for that precursor or else for others. Every site is taken to cover 0.2 nm², to match the calculated one, to ignore its neighbours and to trap each molecule that strikes it while it's empty. Desorption follows from that by detailed balance. “At once” marks a constant over kT/h, about 10¹³ s⁻¹, where this theory fails and no spread is given. A reaction's rate is how fast an unreacted site is converted for good, if that were its only reaction. A product can fall back until its by-product leaves, or until a further step uses it up, which is assumed to take a second. Only the time that a site spends unreacted is counted, so a rate can exceed that step's. An H atom that splits off an arriving molecule on a metal is assumed not to return. The rate includes the wait for a molecule, so it can't exceed the collisions, and methods that all reach that limit may still differ on the barrier. Tunnelling, other conformers and a weakly bound molecule's free gliding are left out, so the spread isn't the whole error. These are single steps on an ideal face, and not rates of growth."}, "known_errors": ["This method's transition states missed our check against measurements: r²SCAN+rVV10 put 18 of 19, mostly of small molecules on silicon and metals, lower against the gas than experiments do, and was off by 0.38 eV on average (76% of their mean size, or 3.7 decades in a rate at 250 °C), and rev-vdW-DF2 by 0.30 eV (59%). A second check judged r²SCAN+rVV10's mean errors by pass marks that we fixed beforehand. Its measurements are mostly of small molecules, and its desorptions mostly of weakly bound ones, near 200 K. The 55 free-energy barriers to desorption from metals were 22% off, mostly too high, which passes, but is no better than guessing one value for all (rev-vdW-DF2 was 30% off, mostly too low, and misses). Without Au and Ag r²SCAN+rVV10's error is 32%, which would miss. The 31 on bare oxides and graphite were 18% off, which passes (rev-vdW-DF2 was 29% off, and misses). The 20 prefactors of desorption were 1.5 decades off, mostly too high, which only just passes, but is no better than guessing one value for all. The 16 free-energy barriers to a first reaction on metals were 26% off, mostly too low, which misses (rev-vdW-DF2 was 26% off, mostly too low, and misses). The 14 free-energy barriers to a layer's decomposition on metals were 51% off, mostly too high, which misses, and is no better than guessing one value for all (rev-vdW-DF2 was 50% off, and misses). The worst was four times too high, in a perfect layer that left its fragments no free site, and 3 more layers gave no value. The 10 chances that a precursor reacts at a collision were 4.2 decades off, too high in 8, which misses, and is no better than guessing one value for all (rev-vdW-DF2 was 4.0 decades off, too high in 8, and misses). About half of those references are our estimates from the dose that saturates a face, whereas the calculation is for its best site. The 12 chances that H₂ or CH₄ reacts at a collision with a metal were 1.6 decades off, too high in 12, which passes (rev-vdW-DF2 was 1.0 decades off, too high in 10, and passes). The 43 full layers' densities were 27% off, which misses. On metals the outcome was right for 42 of 43 molecules that react on heating, and 18 of 27 that leave whole, which misses. Another 5 of its slowest cases hadn't ended. No rate was checked for a precursor of Mo, Ru or Hf, on a native oxide, or for any precursor on a layer.", "The layer is one packing in a small periodic cell, on an ideal slab, and a missing molecule repeats in every cell. A real layer has a range of gaps, and boundaries and dirt, and can spread aside to make room. A co-reactant can also change it, as by hydrolysing a silane's remaining ligands. So these numbers don't say whether a real film grows. No barrier in a layer has been checked against a measurement.", "Forty cases on layers were searched again, from another seed and with twice the effort. In r²SCAN+rVV10, 76 bound states moved by 0.06 eV on average (5% of the binding), and three were lower by 0.2 to 0.9 eV. 126 reactions' tops moved by 0.15 eV (13% of their mean distance from the gas's level): 12 were lower by 0.2 to 1.3 eV, and 14 higher by 0.2 to 1.0. So the fastest rate at 250 °C moved over a hundredfold on 17 of 75 faces. Both searches share their potentials and their rules for sites, and can miss the same path.", "Outside the rates, energies are electronic ones, extrapolated to no smearing, with no zero-point, thermal or entropy terms and no spin–orbit coupling. They hold for this slab and coverage, and the slab's size wasn't varied for this case.", "These are calculated steps on ideal slabs, and no forecast of whether or where a film grows, even where the methods agree. A rule that we built on such steps called 22 of 50 published cases of selective deposition rightly (44%), where always saying “no selectivity” gets 25."], "on_the_full_layer": {"the_layer_alone": {"room_above_the_roomiest_site_Å": 2.8, "work_function_eV": 3.19, "dipole_e_Å": 1.44}, "binding": {"value": {"quantity": "adsorption energy of the whole precursor, which is negative where it binds", "eV": {"r²SCAN+rVV10": -0.81, "optB88-vdW": -1.03, "rev-vdW-DF2": -0.67}, "agreement": "The slab's 3 methods with dispersion agree on the sign, and span 0.36 eV, or 44% of r²SCAN+rVV10's value."}, "held_by": "no bond or hydrogen bond, going by distances", "shortest_distances_Å": {"its N to an inhibitor's H": 2.61}, "height_of_its_Hf_above_the_undisturbed_layer's_highest_heavy_atom_Å": 3.1, "bader_charge_of_the_bound_molecule_e": 0.01}, "reactions": [{"sort": "scission of one of its C–H bonds", "equation": "Hf(NEtMe)₄ → C₁₂H₃₁HfN₄* + H*, by C–H scission", "outcome": "DFT converged a saddle.", "doubts": ["Some of these results are doubtful; see the notes after them."], "values": [{"quantity": "energy of the saddle, from the layer and the gas apart", "eV": {"r²SCAN+rVV10": 0.77, "optB88-vdW": 0.61, "rev-vdW-DF2": 0.95}, "agreement": "The slab's 3 methods with dispersion agree on the sign, and span 0.34 eV, or 44% of r²SCAN+rVV10's value."}, {"quantity": "barrier, from the bound precursor to the saddle", "eV": {"r²SCAN+rVV10": 1.58, "optB88-vdW": 1.64, "rev-vdW-DF2": 1.61}, "agreement": "The slab's 3 methods with dispersion span 0.06 eV, or 4% of r²SCAN+rVV10's value."}, {"quantity": "that top less the same reaction's on the clean face, each from its own reactants apart, in its own cell and at its own best site, which needn't be the same one", "eV": {"r²SCAN+rVV10": 2.1, "optB88-vdW": 1.53, "rev-vdW-DF2": 1.7}, "agreement": "The slab's 3 methods with dispersion agree on the sign, and span 0.57 eV, or 27% of r²SCAN+rVV10's value."}, {"quantity": "reaction energy with all the products on the surface, from the layer and the gas apart", "eV": {"r²SCAN+rVV10": 0.6, "optB88-vdW": 0.41, "rev-vdW-DF2": 0.76}, "agreement": "The slab's 3 methods with dispersion agree on the sign, and span 0.35 eV, or 58% of r²SCAN+rVV10's value."}], "states": [{"state": "the reaction's top", "energy_eV": 0.77, "lengths_Å": {"C171–H178": 2.04, "H178–Cu95": 1.75, "C171–Cu95": 3.42}, "height_of_its_Hf_above_the_undisturbed_layer's_highest_heavy_atom_Å": 1.9, "bonded_neighbours_Å": {"Cu95": "H178 1.75, 9 Cu at 2.43 to 2.55", "C171": "H177 1.08, N172 1.34, C170 1.49", "H178": "Cu95 1.75, Cu96 1.85"}, "bader_charges_e": {"Cu95": 0.04, "C171": 0.54, "H178": -0.25}, "work_function_eV": 2.42, "dipole_e_Å": 2.07}, {"state": "the products on the surface", "energy_eV": 0.6, "lengths_Å": {"C171–H178": 3.64, "H178–Cu95": 1.71, "C171–Cu95": 4.46}, "height_of_its_Hf_above_the_undisturbed_layer's_highest_heavy_atom_Å": 2.7, "bonded_neighbours_Å": {"Cu95": "H178 1.71, 9 Cu at 2.46 to 2.55", "C171": "H177 1.09, N172 1.35, C170 1.48", "H178": "Cu95 1.71, Cu99 1.72, Cu100 1.73"}, "bader_charges_e": {"Cu95": 0.07, "C171": 0.5, "H178": -0.31}, "moments_muB": {"cell": 0.68, "Cu95": 0.0, "C171": 0.35, "H178": 0.0}, "work_function_eV": 2.47, "dipole_e_Å": 2.03}], "positions_Å": {"the reaction's top": "Cu95 -3.62 8.79 12.18; Cu96 -1.57 10.07 12.36; Hf169 -2.48 7.70 18.12; C170 -3.83 10.44 15.08; C171 -2.80 9.43 15.43; N172 -3.12 8.39 16.22; C173 -4.49 7.91 16.15; H174 -4.69 10.00 14.56; H175 -4.21 10.91 16.01; H176 -3.43 11.21 14.43; H177 -1.77 9.75 15.48; H178 -2.46 8.91 13.49; H179 -4.62 7.03 16.80; H180 -5.22 8.66 16.46; H181 -4.73 7.59 15.12; C182 -3.51 11.16 20.14; C183 -3.82 10.23 18.97; N184 -3.72 8.81 19.27; C185 -4.68 8.36 20.25; H186 -3.53 12.20 19.81; H187 -2.52 10.95 20.54; H188 -4.24 11.05 20.94; H189 -4.82 10.46 18.58; H190 -3.12 10.46 18.14; H191 -4.66 7.28 20.34; H192 -5.71 8.65 19.97; H193 -4.49 8.78 21.25; C194 -4.65 4.05 18.72; C195 -3.44 4.63 17.99; N196 -2.83 5.78 18.64; C197 -2.27 5.47 19.95; H198 -5.12 3.27 18.11; H199 -5.39 4.83 18.90; H200 -4.38 3.61 19.68; H201 -2.69 3.84 17.86; H202 -3.74 4.92 16.98; H203 -1.53 4.65 19.89; H204 -3.04 5.17 20.68; H205 -1.76 6.34 20.36; C206 0.04 9.54 20.67; C207 -0.16 9.51 19.16; N208 -0.59 8.22 18.64; C209 0.44 7.20 18.74; H210 0.85 8.88 20.98; H211 -0.87 9.23 21.18; H212 0.30 10.55 21.00; H213 0.77 9.82 18.65; H214 -0.92 10.26 18.89; H215 0.08 6.25 18.33; H216 0.75 7.01 19.78; H217 1.34 7.48 18.17"}, "notes_on_the_results": {"doubts": ["Its saddle wasn't followed down to the reactants and the products.", "Its product has a HfC₁₂H₃₁N₄ with no bond to the face or the layer. Whether that would stay wasn't calculated.", "The search moved inhibitors by up to 2.0 Å across the face, and the energies include that. No barrier to those moves was calculated, so the layer may block more than this shows."]}}, {"sort": "scission of its Hf–NEtMe bond", "equation": "Hf(NEtMe)₄ → Hf(NEtMe)₃* + NEtMe*", "outcome": "DFT converged a saddle. On the way in between the inhibitors, the potential found no hump that lay above both its own top of the reaction and a level 1.1 eV under the gas.", "doubts": ["Some of these results are doubtful; see the notes after them."], "values": [{"quantity": "energy of the saddle, from the layer and the gas apart", "eV": {"r²SCAN+rVV10": 2.04, "optB88-vdW": 1.59, "rev-vdW-DF2": 2.17}, "agreement": "The slab's 3 methods with dispersion agree on the sign, and span 0.58 eV, or 28% of r²SCAN+rVV10's value."}, {"quantity": "barrier, from the bound precursor to the saddle", "eV": {"r²SCAN+rVV10": 2.85, "optB88-vdW": 2.63, "rev-vdW-DF2": 2.84}, "agreement": "The slab's 3 methods with dispersion span 0.22 eV, or 8% of r²SCAN+rVV10's value."}, {"quantity": "that top less the same reaction's on the clean face, each from its own reactants apart, in its own cell and at its own best site, which needn't be the same one", "eV": {"r²SCAN+rVV10": 3.56, "optB88-vdW": 2.7, "rev-vdW-DF2": 3.03}, "agreement": "The slab's 3 methods with dispersion agree on the sign, and span 0.86 eV, or 24% of r²SCAN+rVV10's value."}, {"quantity": "reaction energy with all the products on the surface, from the layer and the gas apart", "eV": {"r²SCAN+rVV10": 1.09, "optB88-vdW": 0.65, "rev-vdW-DF2": 1.25}, "agreement": "The slab's 3 methods with dispersion agree on the sign, and span 0.60 eV, or 55% of r²SCAN+rVV10's value."}], "states": [{"state": "the reaction's top", "energy_eV": 2.04, "lengths_Å": {"Hf169–N172": 3.34, "N172–Cu96": 2.06}, "height_of_its_Hf_above_the_undisturbed_layer's_highest_heavy_atom_Å": 0.8, "bonded_neighbours_Å": {"Cu96": "N172 2.06, C110 2.14, C111 2.20, Cu95 2.50, Cu100 2.63, Cu101 2.65, Cu92 2.70, Cu91 2.72, Cu97 2.75", "Hf169": "N196 2.03, N208 2.04, N184 2.06, C111 2.34, C207 2.87", "N172": "C173 1.44, C171 1.46, Cu96 2.06"}, "bader_charges_e": {"Cu96": 0.46, "Hf169": 2.37, "N172": -1.12}, "work_function_eV": 3.12, "dipole_e_Å": 1.5}, {"state": "the products on the surface", "energy_eV": 1.09, "lengths_Å": {"Hf169–N172": 4.26, "N172–Cu96": 2.06}, "height_of_its_Hf_above_the_undisturbed_layer's_highest_heavy_atom_Å": 1.0, "bonded_neighbours_Å": {"Cu96": "N172 2.06, C110 2.15, Cu97 2.50, Cu92 2.55, Cu101 2.56, Cu95 2.67, Cu91 2.71, Cu100 2.73", "Hf169": "N196 2.02, N184 2.04, N208 2.05, C111 2.32", "N172": "C173 1.45, C171 1.45, Cu95 1.95, Cu96 2.06"}, "bader_charges_e": {"Cu96": 0.4, "Hf169": 2.35, "N172": -1.11}, "work_function_eV": 2.98, "dipole_e_Å": 1.61}], "notes_on_the_results": {"doubts": ["Its saddle wasn't followed down to the reactants and the products."]}}], "not_searched": ["No attack on the inhibitor was searched, since none of the usual sorts suits it and this precursor."], "rates": {"celsius": [150, 250, 350], "gas_pressure_Pa": 10, "log10_collisions_with_a_site_per_second": [4.1, 4.1, 4.0], "the_whole_molecule": {"vibrations": "estimated", "entropy_of_adsorption_J_per_mol_K_at_250_C_and_1_bar": -241, "desorption": {"log10_rate_constant_per_second": {"r²SCAN+rVV10": [12.1, "at once", "at once"], "rev-vdW-DF2": ["at once", "at once", "at once"], "optB88-vdW": [9.5, 11.6, 13.0]}}, "log10_share_of_sites_taken_if_it_did_not_react": {"r²SCAN+rVV10": [-8.0, -9.7, -10.8], "rev-vdW-DF2": [-9.7, -11.0, -11.9], "optB88-vdW": [-5.4, -7.5, -9.0], "spread": [4.3, 3.5, 2.9]}}, "reactions": [{"equation": "Hf(NEtMe)₄ → C₁₂H₃₁HfN₄* + H*, by C–H scission", "note": "By r²SCAN+rVV10 at 150 °C its H could return within a second, so its rate holds only if that H is carried off.", "vibrations": "estimated", "over_its_transition_state_from_the_bound_molecule": {"log10_prefactor_per_second_at_250_C": 13.1, "arrhenius_activation_energy_eV_at_250_C": {"r²SCAN+rVV10": 1.45, "rev-vdW-DF2": 1.48, "optB88-vdW": 1.51}, "log10_rate_constant_per_second": {"r²SCAN+rVV10": [-4.2, -0.9, 1.3], "rev-vdW-DF2": [-4.6, -1.2, 1.1], "optB88-vdW": [-4.9, -1.5, 0.9], "spread": [0.7, 0.6, 0.4]}}, "log10_reverse_rate_constant_per_second": {"r²SCAN+rVV10": [9.3, 9.8, 10.1], "rev-vdW-DF2": [9.1, 9.6, 10.0], "optB88-vdW": [9.0, 9.5, 9.9], "spread": [0.3, 0.3, 0.2]}, "log10_chance_that_a_colliding_molecule_reacts_before_it_leaves": {"r²SCAN+rVV10": [-16.3, -14.7, -13.5], "rev-vdW-DF2": [-18.4, -16.3, -14.9], "optB88-vdW": [-14.4, -13.1, -12.1], "spread": [4.0, 3.2, 2.8]}, "log10_rate_per_site_per_second_if_it_were_the_only_reaction": {"r²SCAN+rVV10": [-12.2, -10.6, -9.5], "rev-vdW-DF2": [-14.3, -12.3, -10.9], "optB88-vdW": [-10.3, -9.0, -8.1], "spread": [4.0, 3.3, 2.8]}}, {"equation": "Hf(NEtMe)₄ → Hf(NEtMe)₃* + NEtMe*", "note": "By r²SCAN+rVV10 at 150 °C its product mostly falls back, so its rate rests on the assumed further step, and would be higher if that is quicker.", "vibrations": "estimated", "over_its_transition_state_from_the_bound_molecule": {"log10_prefactor_per_second_at_250_C": 11.2, "log10_rate_constant_per_second": {"r²SCAN+rVV10": [-22.3, -15.9, -11.5], "rev-vdW-DF2": [-22.1, -15.7, -11.4], "optB88-vdW": [-19.6, -13.7, -9.7], "spread": [2.7, 2.2, 1.8]}}, "log10_rate_per_site_per_second_if_it_were_the_only_reaction": {"r²SCAN+rVV10": [-31.2, -28.7, -27.0], "rev-vdW-DF2": [-33.0, -30.2, -28.2], "optB88-vdW": [-25.9, -24.4, -23.4], "spread": [7.1, 5.8, 4.8]}}]}}, "on_the_layer_with_one_molecule_missing": {"the_layer_alone": {"room_above_the_roomiest_site_Å": 3.1, "work_function_eV": 3.39, "dipole_e_Å": 1.29}, "binding": {"value": {"quantity": "adsorption energy of the whole precursor, which is negative where it binds", "eV": {"r²SCAN+rVV10": -1.08, "optB88-vdW": -1.31, "rev-vdW-DF2": -0.91}, "agreement": "The slab's 3 methods with dispersion agree on the sign, and span 0.40 eV, or 37% of r²SCAN+rVV10's value."}, "held_by": "no bond or hydrogen bond, going by distances", "shortest_distances_Å": {"its H to the face's Cu": 2.54}, "height_of_its_Hf_above_the_undisturbed_layer's_highest_heavy_atom_Å": 2.8, "bader_charge_of_the_bound_molecule_e": -0.01}, "reactions": [{"sort": "scission of one of its C–H bonds", "equation": "Hf(NEtMe)₄ → C₁₂H₃₁HfN₄* + H*, by C–H scission", "outcome": "DFT converged a saddle, which in the learned potential leads from the whole precursor to the products.", "doubts": ["Some of these results are doubtful; see the notes after them."], "values": [{"quantity": "energy of the saddle, from the layer and the gas apart", "eV": {"r²SCAN+rVV10": 0.15, "optB88-vdW": 0.04, "rev-vdW-DF2": 0.38}, "agreement": "The slab's 3 methods with dispersion agree on the sign, and span 0.34 eV, or 227% of r²SCAN+rVV10's value."}, {"quantity": "barrier, from the bound precursor to the saddle", "eV": {"r²SCAN+rVV10": 1.23, "optB88-vdW": 1.35, "rev-vdW-DF2": 1.29}, "agreement": "The slab's 3 methods with dispersion span 0.12 eV, or 10% of r²SCAN+rVV10's value."}, {"quantity": "that top less the same reaction's on the clean face, each from its own reactants apart, in its own cell and at its own best site, which needn't be the same one", "eV": {"r²SCAN+rVV10": 1.47, "optB88-vdW": 0.96, "rev-vdW-DF2": 1.13}, "agreement": "The slab's 3 methods with dispersion agree on the sign, and span 0.51 eV, or 35% of r²SCAN+rVV10's value."}, {"quantity": "reaction energy with all the products on the surface, from the layer and the gas apart", "eV": {"r²SCAN+rVV10": 0.04, "optB88-vdW": -0.09, "rev-vdW-DF2": 0.23}, "agreement": "The slab's 3 methods with dispersion disagree on the sign, and span 0.32 eV, about a value near zero."}], "states": [{"state": "the reaction's top", "energy_eV": 0.15, "lengths_Å": {"C156–H163": 2.07, "H163–Cu102": 1.83, "C156–Cu102": 3.49}, "height_of_its_Hf_above_the_undisturbed_layer's_highest_heavy_atom_Å": 1.9, "bonded_neighbours_Å": {"Cu102": "H163 1.83, 9 Cu at 2.47 to 2.56", "C156": "H162 1.10, N157 1.34, C155 1.49, Hf154 2.70", "H163": "Cu98 1.74, Cu102 1.83"}, "bader_charges_e": {"Cu102": 0.04, "C156": 0.49, "H163": -0.27}, "work_function_eV": 2.75, "dipole_e_Å": 1.82}, {"state": "the products on the surface", "energy_eV": 0.04, "lengths_Å": {"C156–H163": 3.57, "H163–Cu102": 1.74, "C156–Cu102": 4.36}, "height_of_its_Hf_above_the_undisturbed_layer's_highest_heavy_atom_Å": 2.6, "bonded_neighbours_Å": {"Cu102": "H163 1.74, 9 Cu at 2.48 to 2.56", "C156": "H162 1.09, N157 1.31, C155 1.46", "H163": "Cu103 1.71, Cu98 1.73, Cu102 1.74"}, "bader_charges_e": {"Cu102": 0.05, "C156": 0.62, "H163": -0.32}, "work_function_eV": 2.11, "dipole_e_Å": 2.34}], "positions_Å": {"the reaction's top": "Cu98 2.91 12.59 12.19; Cu102 2.89 10.09 12.16; Hf154 4.36 12.19 17.52; C155 1.52 11.21 15.13; C156 2.94 11.65 15.28; N157 3.29 12.83 15.80; C158 2.45 13.99 15.58; H159 0.93 11.92 14.53; H160 1.05 11.13 16.12; H161 1.48 10.24 14.63; H162 3.68 10.86 15.41; H163 3.49 11.39 13.30; H164 2.87 14.85 16.09; H165 1.42 13.84 15.92; H166 2.40 14.20 14.49; C167 3.75 9.94 20.62; C168 4.72 10.12 19.47; N169 4.09 10.28 18.16; C170 3.48 9.07 17.67; H171 3.06 10.79 20.68; H172 3.16 9.03 20.51; H173 4.28 9.87 21.57; H174 5.43 9.28 19.43; H175 5.34 11.01 19.67; H176 4.21 8.25 17.60; H177 2.66 8.72 18.32; H178 3.06 9.21 16.68; C179 1.58 14.69 19.10; C180 2.27 13.34 19.18; N181 3.72 13.39 19.02; C182 4.39 14.05 20.12; H183 1.87 15.33 19.94; H184 1.84 15.21 18.17; H185 0.49 14.57 19.13; H186 1.86 12.69 18.39; H187 2.01 12.85 20.13; H188 5.47 13.91 20.03; H189 4.20 15.13 20.14; H190 4.07 13.64 21.09; C191 7.51 14.66 17.74; C192 6.61 13.82 16.84; N193 6.34 12.48 17.37; C194 7.49 11.61 17.46; H195 7.50 15.71 17.41; H196 7.16 14.62 18.77; H197 8.54 14.32 17.71; H198 5.65 14.34 16.72; H199 7.03 13.76 15.82; H200 7.91 11.40 16.47; H201 8.29 12.04 18.08; H202 7.20 10.66 17.90"}, "notes_on_the_results": {"doubts": ["Its product has a HfC₁₂H₃₁N₄ with no bond to the face or the layer. Whether that would stay wasn't calculated.", "The search moved inhibitors by up to 2.5 Å across the face, and the energies include that. No barrier to those moves was calculated, so the layer may block more than this shows."]}}, {"sort": "scission of its Hf–NEtMe bond", "equation": "Hf(NEtMe)₄ → Hf(NEtMe)₃* + NEtMe*", "outcome": "DFT converged a saddle, which in the learned potential leads from the whole precursor to the products.", "doubts": ["Some of these results are doubtful; see the notes after them."], "values": [{"quantity": "energy of the saddle, from the layer and the gas apart", "eV": {"r²SCAN+rVV10": 1.1, "optB88-vdW": 0.87, "rev-vdW-DF2": 1.4}, "agreement": "The slab's 3 methods with dispersion agree on the sign, and span 0.53 eV, or 48% of r²SCAN+rVV10's value."}, {"quantity": "barrier, from the bound precursor to the saddle", "eV": {"r²SCAN+rVV10": 2.18, "optB88-vdW": 2.19, "rev-vdW-DF2": 2.3}, "agreement": "The slab's 3 methods with dispersion span 0.12 eV, or 6% of r²SCAN+rVV10's value."}, {"quantity": "that top less the same reaction's on the clean face, each from its own reactants apart, in its own cell and at its own best site, which needn't be the same one", "eV": {"r²SCAN+rVV10": 2.62, "optB88-vdW": 1.97, "rev-vdW-DF2": 2.26}, "agreement": "The slab's 3 methods with dispersion agree on the sign, and span 0.65 eV, or 25% of r²SCAN+rVV10's value."}, {"quantity": "reaction energy with all the products on the surface, from the layer and the gas apart", "eV": {"r²SCAN+rVV10": 0.4, "optB88-vdW": 0.19, "rev-vdW-DF2": 0.7}, "agreement": "The slab's 3 methods with dispersion agree on the sign, and span 0.51 eV, or 128% of r²SCAN+rVV10's value."}], "states": [{"state": "the reaction's top", "energy_eV": 1.1, "lengths_Å": {"Hf154–N157": 3.16, "N157–Cu86": 1.95}, "height_of_its_Hf_above_the_undisturbed_layer's_highest_heavy_atom_Å": 0.7, "bonded_neighbours_Å": {"Cu86": "N157 1.95, 9 Cu at 2.50 to 2.72", "Hf154": "N169 2.03, N181 2.05, N193 2.05, C126 2.33", "N157": "C158 1.45, C156 1.47, Cu86 1.95"}, "bader_charges_e": {"Cu86": 0.22, "Hf154": 2.35, "N157": -1.08}, "work_function_eV": 3.38, "dipole_e_Å": 1.29}, {"state": "the products on the surface", "energy_eV": 0.4, "lengths_Å": {"Hf154–N157": 4.63, "N157–Cu86": 2.03}, "height_of_its_Hf_above_the_undisturbed_layer's_highest_heavy_atom_Å": 1.0, "bonded_neighbours_Å": {"Cu86": "N157 2.03, 9 Cu at 2.49 to 2.62", "Hf154": "N169 2.02, N181 2.03, N193 2.04, C126 2.29", "N157": "C158 1.45, C156 1.46, Cu91 2.02, Cu86 2.03"}, "bader_charges_e": {"Cu86": 0.18, "Hf154": 2.33, "N157": -1.1}, "work_function_eV": 3.23, "dipole_e_Å": 1.41}], "notes_on_the_results": {"doubts": ["The search moved inhibitors by up to 2.1 Å across the face, and the energies include that. No barrier to those moves was calculated, so the layer may block more than this shows."]}}], "not_searched": ["No attack on the inhibitor was searched, since none of the usual sorts suits it and this precursor."], "rates": {"celsius": [150, 250, 350], "gas_pressure_Pa": 10, "log10_collisions_with_a_site_per_second": [4.1, 4.1, 4.0], "the_whole_molecule": {"vibrations": "estimated", "entropy_of_adsorption_J_per_mol_K_at_250_C_and_1_bar": -241, "desorption": {"log10_prefactor_per_second_at_250_C": 20.4, "arrhenius_activation_energy_eV_at_250_C": {"r²SCAN+rVV10": 0.97, "rev-vdW-DF2": 0.8, "optB88-vdW": 1.2}, "log10_rate_constant_per_second": {"r²SCAN+rVV10": [8.9, 11.1, 12.6], "rev-vdW-DF2": [10.9, 12.8, "at once"], "optB88-vdW": [6.1, 8.9, 10.7], "spread": [4.8, 3.9, null]}}, "log10_share_of_sites_taken_if_it_did_not_react": {"r²SCAN+rVV10": [-4.8, -7.1, -8.6], "rev-vdW-DF2": [-6.8, -8.7, -10.0], "optB88-vdW": [-2.0, -4.8, -6.7], "spread": [4.8, 3.9, 3.3]}}, "reactions": [{"equation": "Hf(NEtMe)₄ → C₁₂H₃₁HfN₄* + H*, by C–H scission", "note": "By r²SCAN+rVV10 at 150 °C its H could return within a second, so its rate holds only if that H is carried off.", "vibrations": "estimated", "over_its_transition_state_from_the_bound_molecule": {"log10_prefactor_per_second_at_250_C": 13.5, "arrhenius_activation_energy_eV_at_250_C": {"r²SCAN+rVV10": 1.11, "rev-vdW-DF2": 1.16, "optB88-vdW": 1.23}, "log10_rate_constant_per_second": {"r²SCAN+rVV10": [0.4, 2.9, 4.6], "rev-vdW-DF2": [-0.3, 2.3, 4.1], "optB88-vdW": [-1.1, 1.7, 3.6], "spread": [1.5, 1.2, 1.0]}}, "log10_reverse_rate_constant_per_second": {"r²SCAN+rVV10": [10.6, 10.9, 11.2], "rev-vdW-DF2": [10.2, 10.6, 10.8], "optB88-vdW": [10.3, 10.7, 11.0], "spread": [0.4, 0.3, 0.4]}, "log10_chance_that_a_colliding_molecule_reacts_before_it_leaves": {"r²SCAN+rVV10": [-8.5, -8.2, -8.0], "rev-vdW-DF2": [-11.2, -10.4, -9.9], "optB88-vdW": [-7.2, -7.2, -7.1], "spread": [4.0, 3.2, 2.8]}, "log10_rate_per_site_per_second_if_it_were_the_only_reaction": {"r²SCAN+rVV10": [-4.4, -4.2, -4.0], "rev-vdW-DF2": [-7.1, -6.4, -5.8], "optB88-vdW": [-3.1, -3.1, -3.1], "spread": [4.0, 3.3, 2.7]}}, {"equation": "Hf(NEtMe)₄ → Hf(NEtMe)₃* + NEtMe*", "note": "By r²SCAN+rVV10 at 150 °C its product mostly falls back, so its rate rests on the assumed further step, and would be higher if that is quicker, as when its parts move apart on the metal or one of them desorbs.", "vibrations": "estimated", "over_its_transition_state_from_the_bound_molecule": {"log10_prefactor_per_second_at_250_C": 11.5, "log10_rate_constant_per_second": {"r²SCAN+rVV10": [-14.1, -9.3, -5.9], "rev-vdW-DF2": [-15.6, -10.4, -6.9], "optB88-vdW": [-14.1, -9.3, -5.9], "spread": [1.5, 1.1, 1.0]}}, "log10_rate_per_site_per_second_if_it_were_the_only_reaction": {"r²SCAN+rVV10": [-22.0, -21.1, -20.4], "rev-vdW-DF2": [-25.6, -24.0, -22.9], "optB88-vdW": [-19.5, -19.1, -18.8], "spread": [6.1, 4.9, 4.1]}}]}}, "run_times": ["annealing of the layer with the learned potential PET-MAD and D3(BJ), 2 runs (153 to 168 atoms): 772 to 886 s each on 16 vCPUs (AMD EPYC).", "search for the precursor's poses on the layer with the learned potential PET-MAD and D3(BJ), 2 runs (202 to 217 atoms): 1,142 to 1,306 s each on 16 vCPUs (AMD EPYC).", "search for the precursor's reaction in the layer with the learned potential PET-MAD and D3(BJ), 4 runs (202 to 217 atoms): 4,188 to 4,776 s each on 16 vCPUs (AMD EPYC, Intel Xeon).", "r²SCAN+rVV10 relaxation of a molecule in the DFT code, with the learned potential PET-MAD choosing the steps (49 atoms): 45 s on 16 vCPUs (AMD EPYC).", "r²SCAN+rVV10 single point of a molecule in the DFT code, with a search for lower electronic states (49 atoms): 56 s on 16 vCPUs (AMD EPYC).", "r²SCAN+rVV10 relaxation, with the learned potential PET-MAD choosing the steps, 17 runs (153 to 217 atoms): 79 to 1,376 s each on 16 vCPUs (AMD EPYC, Intel Xeon).", "anneals by molecular dynamics, and relaxations with a learned potential, and not DFT, 10 runs (202 to 217 atoms): 134 to 309 s each on one shared H100.", "r²SCAN+rVV10 single point, with a search for lower electronic states, 12 runs (153 to 217 atoms): 1,387 to 14,637 s each on 16 vCPUs (AMD EPYC, Intel Xeon).", "r²SCAN+rVV10 search for a saddle in the DFT code, with the learned potential PET-MAD choosing the steps, 8 runs (202 to 217 atoms): 459 to 2,723 s each on 16 vCPUs (AMD EPYC, Intel Xeon).", "r²SCAN+rVV10 relaxation, with the learned potential PET-MAD choosing the steps (217 atoms): 1,739 s on 32 vCPUs (Intel Xeon).", "r²SCAN+rVV10 single point, with a search for lower electronic states (217 atoms): 1,867 s on 32 vCPUs (Intel Xeon).", "rev-vdW-DF2 single point, with a search for lower electronic states, 9 runs (153 to 217 atoms): 843 to 4,062 s each on 16 vCPUs (AMD EPYC, Intel Xeon).", "optB88-vdW single point, with a search for lower electronic states, 10 runs (153 to 217 atoms): 687 to 3,549 s each on 16 vCPUs (AMD EPYC, Intel Xeon).", "rev-vdW-DF2 single point of a molecule in the DFT code, with a search for lower electronic states (49 atoms): 45 s on 16 vCPUs (AMD EPYC).", "optB88-vdW single point of a molecule in the DFT code, with a search for lower electronic states (49 atoms): 45 s on 16 vCPUs (AMD EPYC).", "a run of the DFT code that needed more memory, 3 runs (217 atoms): 1,342 to 5,585 s each on 16 vCPUs (AMD EPYC, Intel Xeon).", "rev-vdW-DF2 single point, with a search for lower electronic states, 3 runs (217 atoms): 688 to 1,474 s each on 32 vCPUs (AMD EPYC, Intel Xeon).", "optB88-vdW single point, with a search for lower electronic states, 2 runs (217 atoms): 421 to 578 s each on 32 vCPUs (AMD EPYC, Intel Xeon)."]}